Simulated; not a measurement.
{"formula": "Cs3AgF5", "space_group": "P4/mbm", "property": "orbital make-up of the electronic states", "method": {"name": "r²SCAN, with Löwdin's projections of the states", "program": "our DFT code", "known_error": "In our tests on 61 crystals, our DFT code and VASP agreed within 0.05 eV on a centre and 1 point on a share nine times in ten, but another choice of orbitals often changes a share by 10 to 60% of itself, and typically moves a centre by 0.1 eV, or by 0.3 for an early metal's d and 0.7 for a metal's p."}, "notes": ["Our DFT code projects the states on free atoms' orbitals, made orthogonal by Löwdin's method, and our own script averages over energy, so counts and shares are approximate.", "A shell's centre is the mean energy of the middle 80% of its filled states, over all its element's atoms, and its marks are the means around their 10% and 90% points. Its count includes its share of the bonds, so a formally empty shell has one too.", "What a shell has below the lowest energy that is counted, as in the 2s bands of N, O and F, is left out, so its count can be short.", "Energies are from the valence-band top, and states are counted down to −12 eV, or −17 for Cs 5p. A shell may have gaps between its marks, so its centre is a mean and needn't be a level. Weight in a distant band can pull a mark far out, and the centre too.", "The shares of the highest filled and the lowest empty state are means over any states that are degenerate with them. Those within 0.3 eV can differ, since a flatter band nearby can outweigh that state.", "The rest of the states lies in shells that aren't named, such as most elements' outer s, or in no orbital, as between the atoms. Most metals' empty p shells aren't projected on, so their neighbours' counts and shares take in part of that weight.", "The empty d shell of Cs isn't projected on, so the other atoms' shares take in part of that weight.", "These states are calculated without spin–orbit coupling, which would split Cs 5p.", "The remaining notes are on the crystal's structure and ground state.", "r²SCAN can choose the wrong magnetic order, or give one to a crystal that really has none."], "caution": "The crystal's structure or ground state is in some doubt; see the notes after the results.", "structure": {"cell": {"a": 7.82, "c": 6.872}, "sites": [["Cs", "2a", 0, 0, 0], ["Cs", "4h", 0.1732, 0.6732, 0.5], ["Ag", "2d", 0, 0.5, 0], ["F", "2b", 0, 0, 0.5], ["F", "8k", 0.3644, 0.8644, 0.2056]], "relaxed_in": "r²SCAN", "starting_structure": "a calculated one from the Alexandria database"}, "values": {"filled_shells": {"Cs 5p": {"electrons_per_atom": 5.9, "centre_eV": -6.26, "lower_mark_eV": -6.9, "upper_mark_eV": -4.9}, "Ag 4d": {"electrons_per_atom": 9.3, "centre_eV": -3.19, "lower_mark_eV": -5.0, "upper_mark_eV": -1.3}, "F 2p": {"electrons_per_atom": 5.7, "centre_eV": -2.36, "lower_mark_eV": -4.6, "upper_mark_eV": -0.7}}, "shares_within_0.3_eV_of_the_valence_band_top_percent": {"F 2p": 55, "Ag 4d": 42, "the rest": 3}, "shares_within_0.3_eV_of_the_conduction_band_bottom_percent": {"Ag 4d": 52, "F 2p": 45, "the rest": 3}, "shares_of_the_highest_filled_state_percent": {"F 2p": 55, "Ag 4d": 41, "the rest": 4}, "shares_of_the_lowest_empty_state_percent": {"Ag 4d": 52, "F 2p": 45, "the rest": 3}, "other_spins_edge_below_the_valence_band_top_eV": 0.35, "other_spins_edge_above_the_conduction_band_bottom_eV": 2.9, "top_and_bottom_have_opposite_spins": true}, "ground_state": {"method": "r²SCAN", "program": "our DFT code", "energy_above_hull_meV_per_atom": 41, "magnetic_order": "ferromagnetic", "kind_of_order_is_decided_in_this_method": false}, "notes_on_the_results": {"notes": ["The highest energy at which Cs 5p holds most of the states is −5.17 eV, and the next band begins 0.20 eV above that.", "The remaining notes are on the crystal's structure and ground state.", "The magnetic order is undecided, since the lowest states are too close to rank with confidence.", "Without a U, the gap in r²SCAN of a compound with moments on an open d shell can be several times too narrow."]}, "run_times": {"this_property": ["Our DFT code, r²SCAN single point with density of states (18 atoms, 4×4×4 k-mesh, 392-point k-mesh for the density of states, spin-polarised): 24 s on 16 vCPUs (AMD EPYC)."]}}